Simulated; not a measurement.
{"material": "amorphous SiO₂", "defect": "interstitial N", "method": "These results are calculated by density functional theory, in the hybrid HSE06 unless a key names another functional. The film is modelled by 6 periodic cells, with no surface, which were chosen from 12 for a low energy, a wide gap and few dangling bonds. First the learned potential PET-MAD-S 1.6 quenched them from the melt at about 80 K/ps, with springs to keep hot anions from pairing. r²SCAN then aged each by keeping whichever of over 100 local disturbances lowered it, and r²SCAN+rVV10 relaxed it to zero stress. Plain r²SCAN then relaxed its atoms once more. Each site is a random hollow of a cell. The film only relaxes about the defect, and isn't melted or annealed with it, so an impurity that was there during growth may be bonded otherwise. The search can move the defect by a bond or more, and to another place at each charge. Our plane-wave PAW DFT code relaxed each charge at fixed volume and spin, first in r²SCAN (500 eV) from distorted starts and from the neighbouring charges' structures, and then in HSE06 (450 eV) from the best of those, at the k-point (¼, ¼, ¼), with Γ too for the band edges. Spin–orbit coupling and zero-point motion are left out. Charged cells have Kumagai and Oba's correction, and vertical levels that of Gake et al., both in our own code, with the film's dielectric constants from perturbation theory in r²SCAN, at Γ in one to three of its cells.", "known_error": "In our tests, mostly on vacancies, H and main-group guests in oxides and nitrides, a site's thermodynamic level in HSE06 moved by 0.05 eV in VASP at the same structures (root mean square), by 0.2 in a cell four times as large, and by 0.2 with 60% more starts, which moved a mean of six sites by 0.1. Most hardly moved, and a few by 1 eV or more. Those starts moved HSE06's vertical levels by 0.4 eV, and formation energies in both HSE06 and r²SCAN by 0.2, apart from two sites in Si₃N₄. Where we compared them, HSE06's gaps of such cells lay from about 1.5 eV under measured ones (SiO₂ and AlN) to about 1 over (Nb₂O₅), so whether a level near an edge is in a real film's gap isn't settled.", "check_against_measurements": "In HSE06, eleven vertical levels in amorphous oxides were 0.9 eV from measured absorption, photoemission and detrapping energies (root mean square), which misses our bar of 0.6, though an absorption also has the attraction that these leave out. The error in a change was 1.2 eV, against 2.1 for predicting none. HSE06's thermodynamic levels in two silicate glasses failed against redox potentials in melts: under 80% of pairs were in order, and changes were worse than predicting none. A melt compensates each charge and these cells don't, and the errors follow the defect's charge, by about 1 eV for each unit.", "warnings": ["Some of these results are doubtful; see the notes after them."], "definitions": "A level is the Fermi level at which two relaxed charges are equal in energy, whatever barrier lies between them. A vertical level keeps the atoms of its first charge, and has no attraction between electron and hole. Each method's edges are its own highest filled and lowest empty levels of the same cell with nothing added. They can be tail states, and they and the film's own traps can lie on the miscoordinated atoms that a fast quench leaves. U is the level at which a charge gains an electron less that at which it loses one. It is given only at sites where every carrier is on or beside the defect, so its mean needn't be the difference of the mean levels. A carrier counts as spread if under about half of it lies in a sphere of 15 atoms' volume. So small a cell can't hold a shallow, hydrogen-like state. A state with no unpaired electron is spin-restricted. Each method has its own state of each charge, which is the lowest that it found, except that one with a spread carrier has to be 0.7 eV lower to count, and one with a carrier trapped elsewhere 0.5 eV. Charges that weren't tried can be lower, as the film itself can trap further carriers. A bond is any contact within 0.45 Å of the covalent radii's sum that no third atom bridges at over 80°. Formation energies have the Fermi level at the method's own valence edge, and exchange atoms with N₂ molecules. They leave out what the glass itself gained, where undoing the defect shows a gain. An atom's spin or share is that in its Voronoi cell.", "charges_tried": ["+1", "0", "−1", "−2"], "charges_left_out_as_too_large_for_the_cell": ["−3"], "site": "1 of 6", "place_angstrom": [7.38, 8.22, 9.84], "the_host_cells_atoms_by_number_of_bonds_in_r2scan": {"O": {"2": 72}, "Si": {"4": 36}}, "structure_before_relaxing_made_from_the_r2scan_host": {"lattice_angstrom": [[11.376, -0.183, 0.083], [-0.183, 11.779, 0.377], [0.083, 0.377, 11.96]], "positions_angstrom": {"O1": [1.97, 9.82, 11.91], "O2": [2.3, 9.64, 4.19], "O3": [10.48, 2.21, 10.49], "O4": [1.3, 4.61, 3.98], "O5": [5.87, 3.27, 6.01], "O6": [4.55, 8.43, 3.78], "O7": [4.61, 11.02, 4.01], "O8": [11.03, 9.3, 10.87], "O9": [1.16, 7.24, 3.78], "O10": [1.61, 10.75, 9.49], "O11": [3.93, 6.27, 11.7], "O12": [4.97, 10.13, 6.44], "O13": [10.45, 5.49, 7.13], "O14": [9.49, 6.19, 12.12], "O15": [6.29, 6.56, 4.25], "O16": [8.74, 8.62, 4.32], "O17": [3.85, 6.69, 9.14], "O18": [0.23, 9.35, 2.57], "O19": [5.28, 1.68, 1.22], "O20": [6.49, 10.69, 10.13], "O21": [9.2, 9.83, 6.56], "O22": [8.81, 4.47, 2.39], "O23": [4.32, 10.02, 8.95], "O24": [0.41, 2.1, 4.07], "O25": [6.4, 5.69, 6.76], "O26": [2.71, 11.08, 7.15], "O27": [5.01, 6.68, 1.91], "O28": [6.47, 3.86, 8.61], "O29": [10.86, 10.85, 0.69], "O30": [0.01, 9.15, 5.22], "O31": [6.12, 5.9, 10.27], "O32": [1.33, 6.48, 8.06], "O33": [1.57, 1.25, 7.79], "O34": [4.58, 4.18, 1.63], "O35": [8.68, 10.7, 11.4], "O36": [2.53, 0.57, 12.23], "O37": [7.26, 2.81, 3.79], "O38": [0.4, 1.68, 1.44], "O39": [8.39, 0.94, 9.36], "O40": [8.34, 3.88, 6.79], "O41": [9.13, 7.06, 2.36], "O42": [0.98, 3.34, 6.29], "O43": [11.14, 4.56, 11.08], "O44": [3.51, 9.99, 1.9], "O45": [5.22, 8.38, 10.73], "O46": [10.27, 3.97, 5.01], "O47": [10.62, 11.44, 3.35], "O48": [2.98, 8.46, 7.41], "O49": [6.85, 8.41, 2.46], "O50": [8.49, 4.7, 10.19], "O51": [8.59, 6.02, 5.35], "O52": [1.84, 8.19, 9.87], "O53": [10.85, 8.11, 7.69], "O54": [10.34, 6.46, 9.56], "O55": [6.0, 0.86, 5.24], "O56": [10.48, 1.89, 7.87], "O57": [2.49, 5.82, 1.98], "O58": [6.36, 3.37, 11.1], "O59": [7.77, 2.43, 1.17], "O60": [2.82, 2.29, 1.79], "O61": [9.56, 1.97, 2.91], "O62": [0.11, 10.85, 7.28], "O63": [9.08, 9.69, 2.03], "O64": [10.58, 11.65, 9.97], "O65": [0.95, 3.55, 8.92], "O66": [7.04, 0.82, 11.59], "O67": [11.23, 5.51, 2.11], "O68": [4.67, 2.54, 3.69], "O69": [4.29, 10.86, 11.42], "O70": [7.08, 10.49, 5.05], "O71": [1.66, 2.88, 11.32], "O72": [7.17, 8.11, 6.27], "Si73": [8.43, 8.43, 2.76], "Si74": [10.99, 1.27, 2.9], "Si75": [2.52, 7.44, 8.6], "Si76": [9.83, 5.47, 10.72], "Si77": [10.29, 10.69, 11.25], "Si78": [1.83, 1.63, 0.7], "Si79": [5.08, 9.95, 10.34], "Si80": [6.75, 4.14, 7.05], "Si81": [5.96, 2.37, 4.67], "Si82": [9.43, 4.84, 6.08], "Si83": [3.73, 9.78, 3.46], "Si84": [5.6, 11.08, 5.29], "Si85": [8.33, 2.94, 2.59], "Si86": [7.11, 6.62, 5.65], "Si87": [11.09, 6.58, 8.14], "Si88": [2.96, 10.51, 0.49], "Si89": [1.41, 11.43, 8.04], "Si90": [4.35, 2.66, 2.11], "Si91": [10.75, 9.39, 6.72], "Si92": [0.4, 3.38, 10.44], "Si93": [3.75, 9.9, 7.46], "Si94": [4.8, 6.82, 10.46], "Si95": [0.4, 3.55, 4.8], "Si96": [1.25, 9.54, 10.5], "Si97": [0.92, 8.83, 3.95], "Si98": [9.98, 1.26, 9.28], "Si99": [6.57, 1.88, 0.26], "Si100": [9.66, 5.68, 1.75], "Si101": [1.19, 5.85, 2.94], "Si102": [0.66, 2.57, 7.66], "Si103": [8.03, 9.31, 5.59], "Si104": [5.67, 7.51, 3.1], "Si105": [7.53, 11.69, 10.82], "Si106": [10.56, 10.31, 2.19], "Si107": [3.94, 5.63, 1.33], "Si108": [6.88, 4.48, 10.05], "N109": [7.38, 8.22, 9.84]}}, "gap_in_hse06_ev": 7.56, "gap_in_r2scan_ev": 6.42, "levels": [{"charges": "+1/0", "above_valence_edge_in_hse06_ev": 2.27, "below_conduction_edge_in_hse06_ev": 5.29, "above_valence_edge_in_r2scan_ev": 1.3}, {"charges": "0/−1", "above_valence_edge_in_hse06_ev": 5.16, "below_conduction_edge_in_hse06_ev": 2.4, "above_valence_edge_in_r2scan_ev": 4.26}, {"charges": "−1/−2", "above_valence_edge_in_hse06_ev": 6.22, "below_conduction_edge_in_hse06_ev": 1.34, "above_valence_edge_in_r2scan_ev": 5.13}], "vertical_levels": [{"from_charge": "+1", "to_charge": "0", "above_valence_edge_in_hse06_ev": 4.02, "below_conduction_edge_in_hse06_ev": 3.55}, {"from_charge": "0", "to_charge": "+1", "above_valence_edge_in_hse06_ev": 0.53, "below_conduction_edge_in_hse06_ev": 7.03}, {"from_charge": "0", "to_charge": "−1", "above_valence_edge_in_hse06_ev": 7.09, "below_conduction_edge_in_hse06_ev": 0.47}, {"from_charge": "−1", "to_charge": "0", "above_valence_edge_in_hse06_ev": 3.19, "below_conduction_edge_in_hse06_ev": 4.37}, {"from_charge": "−2", "to_charge": "−1", "above_valence_edge_in_hse06_ev": 2.49, "below_conduction_edge_in_hse06_ev": 5.07}], "u_by_charge_in_hse06_ev": {"0": 2.89, "−1": 1.05}, "states_in_hse06": [{"charge": "+1", "unpaired_electrons": 0, "carriers": "on or beside the defect", "lowest_of_the_charges_tried_at_fermi_levels": "below 2.27 eV", "formation_energy_in_hse06_ev": 1.83, "formation_energy_in_r2scan_ev": 2.7, "correction_included_in_hse06_ev": 0.51, "bonds_of_the_added_N": "O at 1.19, Si at 1.95, Si at 1.98 Å", "new_bonds_between_anions": ["O45–N109 at 1.19 Å"], "other_minima": [{"uncorrected_energy_over_this_in_hse06_ev": 0.3, "unpaired_electrons": 0}], "unpaired_electrons_tried_in_either_method": [0, 2], "starts": {"HSE06": 2, "r²SCAN": 26}, "largest_force_ev_per_angstrom": 0.034, "relaxed_positions_of_atoms_that_moved_over_0.15_angstrom": {"O3": [10.63, 2.22, 10.52], "O20": [6.47, 10.91, 10.02], "O23": [4.35, 9.83, 8.94], "O39": [8.47, 1.06, 9.45], "O45": [6.48, 8.31, 11.51], "O71": [1.74, 3.0, 11.39], "Si79": [5.08, 10.21, 10.27], "Si94": [4.76, 6.6, 10.41], "N109": [5.52, 8.39, 10.81]}}, {"charge": "0", "unpaired_electrons": 1, "carriers": "on or beside the defect", "lowest_of_the_charges_tried_at_fermi_levels": "above 2.27 eV and below 5.16 eV", "formation_energy_in_hse06_ev": 4.1, "formation_energy_in_r2scan_ev": 4.0, "bonds_of_the_added_N": "O at 1.36, Si at 1.76 Å", "new_bonds_between_anions": ["O45–N109 at 1.36 Å"], "atoms_with_most_spin": [{"atom": "N109", "spin": 0.74}, {"atom": "O45", "spin": 0.19, "from_the_added_atom_angstrom": 1.4, "bonds": "N at 1.36, Si at 1.67 Å"}], "other_minima": [{"uncorrected_energy_over_this_in_hse06_ev": 0.88, "unpaired_electrons": 3}], "unpaired_electrons_tried_in_either_method": [1, 3], "starts": {"HSE06": 3, "r²SCAN": 36}, "largest_force_ev_per_angstrom": 0.032, "relaxed_positions_of_atoms_that_moved_over_0.15_angstrom": {"O1": [2.07, 10.03, 11.79], "O2": [2.25, 9.67, 4.04], "O3": [10.8, 2.22, 10.6], "O6": [4.47, 8.5, 3.52], "O10": [1.54, 10.63, 9.29], "O13": [10.38, 5.65, 7.06], "O15": [6.12, 6.65, 4.34], "O17": [3.66, 6.34, 9.16], "O20": [6.47, 11.12, 10.09], "O23": [4.28, 10.44, 8.94], "O26": [2.63, 10.92, 6.97], "O28": [6.53, 3.66, 8.57], "O31": [6.04, 5.57, 10.24], "O32": [1.21, 6.62, 8.08], "O33": [1.67, 1.21, 7.67], "O35": [8.69, 10.59, 11.29], "O36": [2.28, 0.75, 12.2], "O38": [0.33, 1.91, 1.46], "O39": [8.57, 1.14, 9.62], "O41": [9.22, 7.13, 2.19], "O43": [11.22, 4.69, 10.8], "O44": [3.51, 10.31, 1.82], "O45": [4.95, 9.04, 11.08], "O48": [3.18, 8.42, 7.63], "O51": [8.47, 5.95, 5.27], "O52": [1.94, 8.15, 9.99], "O53": [10.78, 8.25, 7.69], "O54": [10.15, 6.56, 9.49], "O56": [10.62, 1.96, 8.0], "O58": [6.43, 3.1, 11.04], "O59": [7.7, 2.58, 1.25], "O60": [2.82, 2.23, 1.93], "O62": [0.03, 10.97, 7.13], "O63": [9.0, 9.78, 2.12], "O65": [1.25, 3.48, 8.93], "O66": [7.27, 0.73, 11.88], "O69": [4.2, 11.5, 11.36], "O70": [7.01, 10.35, 4.93], "O71": [1.79, 3.24, 11.49], "Si78": [1.78, 1.83, 0.78], "Si79": [5.0, 10.54, 10.34], "Si83": [3.69, 9.89, 3.35], "Si87": [10.98, 6.71, 8.11], "Si88": [2.9, 10.83, 0.43], "Si89": [1.39, 11.39, 7.88], "Si92": [0.61, 3.51, 10.42], "Si94": [4.74, 6.5, 10.37], "Si98": [10.16, 1.33, 9.42], "Si105": [7.66, 11.79, 10.93], "Si108": [6.92, 4.24, 10.02], "N109": [5.4, 8.12, 10.19]}}, {"charge": "−1", "unpaired_electrons": 0, "carriers": "on or beside the defect", "lowest_of_the_charges_tried_at_fermi_levels": "above 5.16 eV and below 6.22 eV", "formation_energy_in_hse06_ev": 9.26, "formation_energy_in_r2scan_ev": 8.26, "correction_included_in_hse06_ev": 0.39, "bonds_of_the_added_N": "O at 1.52, Si at 1.67, Si at 1.73 Å", "new_bonds_between_anions": ["O45–N109 at 1.52 Å"], "other_minima": [{"uncorrected_energy_over_this_in_hse06_ev": 0.91, "unpaired_electrons": 2}], "unpaired_electrons_tried_in_either_method": [0, 2], "starts": {"HSE06": 2, "r²SCAN": 39}, "largest_force_ev_per_angstrom": 0.024, "relaxed_positions_of_atoms_that_moved_over_0.15_angstrom": {"O3": [10.68, 2.24, 10.56], "O6": [4.44, 8.47, 3.4], "O10": [1.54, 10.65, 9.35], "O13": [10.38, 5.65, 7.04], "O15": [6.1, 6.72, 4.39], "O17": [3.71, 6.45, 9.15], "O20": [6.48, 10.94, 10.0], "O23": [4.32, 10.38, 8.96], "O26": [2.67, 10.98, 7.02], "O27": [5.13, 6.41, 1.99], "O31": [6.03, 5.74, 10.27], "O34": [4.47, 4.03, 1.56], "O36": [2.36, 0.71, 12.0], "O39": [8.51, 1.06, 9.5], "O43": [11.17, 4.68, 10.87], "O44": [3.4, 10.37, 1.84], "O45": [5.64, 9.03, 11.65], "O48": [3.11, 8.46, 7.58], "O51": [8.46, 5.95, 5.27], "O54": [10.19, 6.54, 9.48], "O60": [2.82, 2.1, 1.89], "O62": [0.07, 10.96, 7.16], "O65": [1.14, 3.51, 8.93], "O66": [7.18, 0.77, 11.72], "O69": [4.23, 11.18, 11.3], "O71": [1.73, 3.18, 11.46], "Si83": [3.68, 9.88, 3.32], "Si88": [2.93, 10.72, 0.35], "Si92": [0.53, 3.49, 10.43], "Si98": [10.09, 1.3, 9.38], "N109": [5.11, 8.36, 10.4]}}, {"charge": "−2", "unpaired_electrons": 1, "carriers": "on or beside the defect", "lowest_of_the_charges_tried_at_fermi_levels": "above 6.22 eV", "formation_energy_in_hse06_ev": 15.48, "formation_energy_in_r2scan_ev": 13.39, "correction_included_in_hse06_ev": 1.31, "bonds_of_the_added_N": "Si at 1.71, Si at 1.72 Å", "atoms_with_most_spin": [{"atom": "N109", "spin": 0.83}], "unpaired_electrons_tried_in_either_method": [1], "starts": {"HSE06": 1, "r²SCAN": 32}, "largest_force_ev_per_angstrom": 0.027, "relaxed_positions_of_atoms_that_moved_over_0.15_angstrom": {"O1": [1.8, 9.89, 11.84], "O2": [2.38, 9.55, 4.08], "O6": [4.66, 8.51, 3.56], "O12": [4.88, 10.06, 6.27], "O13": [10.45, 5.49, 7.41], "O17": [3.72, 6.44, 9.1], "O21": [9.16, 9.99, 6.37], "O23": [4.47, 10.3, 8.77], "O26": [2.6, 10.91, 7.02], "O30": [0.05, 9.3, 5.13], "O33": [1.58, 1.12, 7.67], "O41": [9.31, 7.06, 2.32], "O43": [11.14, 4.63, 10.86], "O44": [3.46, 10.07, 1.75], "O45": [2.57, 8.24, 10.25], "O46": [10.32, 4.06, 5.16], "O48": [3.12, 8.38, 7.53], "O49": [6.96, 8.28, 2.28], "O52": [0.79, 8.39, 8.91], "O53": [10.47, 7.94, 7.27], "O54": [10.2, 6.67, 9.62], "O62": [0.01, 10.75, 7.33], "O65": [1.09, 3.37, 8.93], "O69": [4.14, 10.97, 11.27], "O70": [7.0, 10.44, 4.9], "O71": [1.63, 3.03, 11.41], "Si75": [2.4, 7.46, 8.74], "Si82": [9.5, 4.93, 6.28], "Si83": [3.75, 9.81, 3.29], "Si87": [11.17, 6.84, 8.28], "Si88": [2.82, 10.54, 0.34], "Si89": [1.37, 11.29, 8.01], "Si94": [4.64, 6.75, 10.39], "Si96": [1.26, 9.32, 10.32], "N109": [5.08, 8.39, 10.69]}}], "notes_on_the_results": {"warnings": ["HSE06 often shares a hole between two O in silica, as at five of our six sites of Al there, where spin resonance finds it on one."]}}